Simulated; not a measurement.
{"formula": "MgO6H12I8", "space_group": "P-1", "property": "Bader charges", "method": {"name": "r²SCAN+rVV10, with Bader's analysis of the density", "program": "our DFT code", "known_error": "In our tests on over 100 crystals, our DFT code's and VASP's mean charges of an element differed by 0.01 e in the median, and by about 0.3 e at most, in perchlorates, where our DFT code's match a calculation with all the electrons."}, "notes": ["Sites are numbered by element in the order of the structure's list, and are given only where an element's atoms differ by 0.05 e or more.", "A Bader charge is not an oxidation state: in a salt it's usually smaller, and in an alloy it also counts how the atoms share the space.", "Our own script averages the atoms' charges, and gives any maximum of the density on a bond between two like atoms of a non-metal or metalloid to those atoms.", "The values leave out spin–orbit coupling.", "The remaining notes are on the crystal's structure and ground state.", "With spin–orbit coupling a gap in r²SCAN+rVV10 is usually too narrow, so it needn't be nearer the real one than the gap without."], "caution": "The crystal's structure or ground state is in some doubt; see the notes after the results.", "values": {"mean_charges_e": {"Mg": 1.79, "O": -1.27, "H": 0.61, "I": -0.18}, "charges_of_unlike_sites_e": {"I1": -0.3, "I2": -0.02, "I3": -0.11, "I4": -0.29}, "mean_basin_volumes_Å3": {"Mg": 4.5, "O": 18.7, "H": 2.6, "I": 45.5}}, "structure": {"cell": {"a": 7.43, "b": 8.893, "c": 9.384, "alpha": 63.35, "beta": 68.65, "gamma": 78.59}, "sites": [["Mg", "1a", 0, 0, 0], ["O", "2i", 0.1253, 0.1988, 0.7825], ["O", "2i", 0.1778, 0.8315, 0.9124], ["O", "2i", 0.2011, 0.0141, 0.0947], ["H", "2i", 0.0845, 0.3154, 0.7604], ["H", "2i", 0.1467, 0.776, 0.8562], ["H", "2i", 0.2191, 0.9408, 0.2025], ["H", "2i", 0.1993, 0.1941, 0.6752], ["H", "2i", 0.2879, 0.1068, 0.0398], ["H", "2i", 0.2895, 0.7712, 0.9466], ["I", "2i", 0.0286, 0.3605, 0.2547], ["I", "2i", 0.2663, 0.6342, 0.4295], ["I", "2i", 0.3605, 0.1051, 0.4268], ["I", "2i", 0.4639, 0.3827, 0.8768]], "relaxed_in": "r²SCAN+rVV10", "starting_structure": "a calculated one from the Materials Project"}, "ground_state": {"method": "r²SCAN+rVV10", "program": "our DFT code", "energy_above_hull_meV_per_atom": 0, "magnetic_order": "none"}, "notes_on_the_results": {"notes": ["The remaining notes are on the crystal's structure and ground state.", "In our tests on crystals of molecules, so narrow a gap in r²SCAN+rVV10 was typically 25 to 40% narrower than HSE06's, which may itself be too narrow."]}, "run_times": {"this_property": ["Our DFT code, r²SCAN+rVV10 single point with Bader charges (27 atoms, 80 k-points): 28 s on 16 vCPUs (AMD EPYC)."]}}